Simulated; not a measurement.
{"formula": "Co3NiSi8", "space_group": "Pm-3m", "property": "a calculation that gave no result", "of": {"calculation": "a search for hops in a learned potential", "settings": {"ion": "Si", "by": "vacancy"}}, "method": {"name": "a search for hops in a learned potential, for the crystal as relaxed in r²SCAN", "program": "UPET 0.3.1, and the DFT code"}, "structure": {"cell": {"a": 5.324}, "sites": [["Co", "3c", 0, 0.5, 0.5], ["Ni", "1a", 0, 0, 0], ["Si", "8g", 0.2521, 0.2521, 0.2521]], "relaxed_in": "r²SCAN", "starting_structure": "an ordered model of a disordered alloy, made by putting other elements into a structure from the Materials Project or the Crystallography Open Database and relaxing it with the learned potential PET-OMat"}, "ground_state": {"method": "r²SCAN", "program": "dft", "energy_above_hull_meV_per_atom": 0, "magnetic_order": "none"}, "notes_on_the_results": {"notes": ["No barrier is given for Si by vacancies, since the lowest path that was found between Si's own sites needs a hop of 2.68 Å, while Co's lie 2.30 Å from them, so that a cycle of jumps through those, which isn't tried, may be lower. So DFT had no sound path to calculate. The search ran in the learned potential PET-MAD, in a supercell of 48 atoms that repeats every 9.2 Å, with the crystal's lattice held. The vacancy and its saddles were then relaxed again in a cell of 192 atoms (15.1 Å), whose energies are given. Energies are counted from the vacancy's lowest form. The lowest hops are one of 2.64 Å along ⟨100⟩, with its saddle at 1.75 eV; one of 2.68 Å along ⟨100⟩, at 2.01 eV. Of 5 candidate hops, 2 were followed to a saddle. As the potential relaxes them, without DFT, the hops that it followed to a saddle cross the crystal in all three directions at 2.01 eV, which fails a check and may be far off. That figure doesn't count as a value. Every barrier, place, length and energy here, but the perfect crystal's, comes from structures that the learned potential relaxed and DFT didn't. Within one search, any second potential only recalculates the energies, with no atom moved, and its figures aren't given here."]}, "run_times": {"this_calculation": ["The learned potential PET-MAD, relaxations and nudged elastic bands for a vacancy's hops (47 atoms, at least 2 paths, minima and saddles relaxed again with 191 atoms): 53 s on 16 vCPUs (Intel Xeon)."]}}